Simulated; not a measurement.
{"formula": "BaSb2F12", "space_group": "P-1", "property": "point defect", "of": {"defect": "Y on Ba's site"}, "method": {"name": "r²SCAN+rVV10 supercell at one k-point, searched from several starting structures in PBEsol, corrected for its size, and set against HSE06's band edges", "program": "VASP 6.6.1, with our DFT code for the band edges and the permittivity, and pydefect 0.10.1 for the correction", "known_error": "Twenty donors' levels were 0.15 eV from measured ones on average, but the seven deeper than 0.1 eV were 0.4 off and the worst 1.4; formation energies were 0.5 eV off for Schottky and Frenkel pairs, nearly all in halides, and a like calculation of neutral oxygen vacancies was 0.8 eV off."}, "notes": ["Charges from +1 to −1 were calculated, in a supercell of 60 atoms whose images lie 9.8 Å apart. There, at one mean-value k-point, away from Γ, VASP relaxed twelve defect structures with PBEsol, and then, with r²SCAN+rVV10, the best at each charge that the defect held. A relaxation stops, often at its first step in the second functional, once it is predicted to gain under 4 meV more in the first or 8 meV in the second, and that gain is counted. One that runs out of steps may have up to 50 meV left. The size correction (after Kumagai and Oba) uses a static permittivity of 5.1 to 6.2 by axis.", "Only the nearest neighbours are listed, so longer bonds may be left out. Where Y has a partly filled d shell, its levels are less sure, since r²SCAN misplaces such a shell. HSE06 often makes so wide a gap too narrow, by a few tenths of an eV or, in the widest, by over 2 eV, so levels may lie further from one edge or both than is given, and one just inside the true gap may be missed. The edges' error also passes into the formation energies of charged states, and of those with a shallow or localised carrier.", "The remaining notes are on the crystal's structure and ground state.", "The gap of a halide in r²SCAN+rVV10 is typically 25 to 35% too narrow, by our tests."], "caution": "Some of these results are doubtful; see the notes after them.", "structure": {"cell": {"a": 4.916, "b": 4.924, "c": 8.864, "alpha": 101.96, "beta": 91.98, "gamma": 96.94}, "sites": [["Ba", "1a", 0, 0, 0], ["Sb", "2i", 0.4023, 0.3105, 0.7181], ["F", "2i", 0.1253, 0.4637, 0.8501], ["F", "2i", 0.1724, 0.9657, 0.7027], ["F", "2i", 0.2405, 0.4017, 0.547], ["F", "2i", 0.3116, 0.8524, 0.3812], ["F", "2i", 0.3781, 0.336, 0.2176], ["F", "2i", 0.4593, 0.7797, 0.092]], "relaxed_in": "r²SCAN+rVV10", "starting_structure": "a calculated one from the Materials Project"}, "values": {"host_band_gap_eV": 7.38, "stable_charges": null, "transition_levels": [{"charges": "+1/0", "above_valence_band_eV": null, "below_conduction_band_eV": null}, {"charges": "0/-1", "above_valence_band_eV": null, "below_conduction_band_eV": null}], "formation_energy_with_fermi_level_at_valence_band_top_eV": {"+1": -3.17, "0": null, "-1": 7.2}, "formation_energy_with_fermi_level_in_mid_gap_eV": null, "growth_for_these_energies": {"favours_the_defect": "most", "chemical_potentials_from_elements_at_0_K_eV": {"Y": -11.87, "Ba": -10.6}, "in_equilibrium_with": ["solid SbF₅ (structure by analogy)", "solid Sb₇F₂₉ from the Materials Project", "solid YF₃ from the Materials Project"]}, "unpaired_electrons": {"+1": 0, "0": 1, "-1": 0}}, "ground_state": {"method": "r²SCAN+rVV10", "program": "our DFT code", "energy_above_hull_meV_per_atom": 0, "magnetic_order": "none"}, "notes_on_the_results": {"notes": ["Aligned by the mean electrostatic potential, HSE06's valence-band top lies 1.13 eV below r²SCAN+rVV10's, and its conduction-band bottom 0.51 eV above r²SCAN+rVV10's, whose gap is 5.75 eV with the supercell's settings. These values leave out spin–orbit coupling, which hardly changes the ground state's gap. Unless it is said below, a deep level stays put while those edges move, so its depth changes by that edge's shift.", "The charges' crossing (+1/−1) lies 5.19 eV above the valence-band top.", "At a charge of +1, it has 10 F at 2.32 to 2.68 Å, where Ba had 12 F at 2.76 to 2.95 Å (of which 2 F are now 3.31 to 3.35 Å away), and lies 0.4 Å off the site, and 3 F atoms have moved 0.5 to 0.7 Å towards the defect's site. At a charge of −1, it has 8 F at 2.00 to 2.78 Å, where Ba had 12 F at 2.76 to 2.95 Å (of which 4 F are now 3.54 to 3.71 Å away), and lies 0.8 Å off the site, and 2 F atoms have moved 0.9 to 1.1 Å off their sites. At a charge of 0 the defect has the localised electron. 36% of its orbital is on one Sb, with 49% in all on four F nearby. The Sb's 6 bonds to F, of 1.85 to 1.98 Å, lengthen by between 0.06 and 0.28 Å. The Sb moves 0.27 Å relative to those neighbours.", "The following capture's numbers are only for information, and aren't settled, since the energy of one of its two charges isn't. At a charge of 0 the defect can capture a hole from the valence-band top, which frees 4.34 eV. The atoms then move, by 11.2 amu^½ Å in mass-weighted distance, and give 2.23 eV to phonons, so the emission peaks at 2.11 eV. Of that relaxation, 0.50 eV is the correction for the cell's size, mostly for the ions' polarisation beyond it. The motion and its forces are only those within the cell. By the forces that set off that motion, the phonons' mean energy is 45 meV, and so the Huang–Rhys factor is 49. That makes the band 0.75 eV wide at half its height in the cold, and 0.89 eV at 300 K. The two states' parabolas cross 0.50 eV up, which is the classical barrier to capture without light. Any error in HSE06's gap passes into these energies.", "At a charge of 0 the electron is loosely trapped. In our tests such ones came out up to 1.1 eV deeper than in HSE06, so that charge's energy and levels aren't settled. That charge may be the lowest in mid-gap, so the energy there isn't settled.", "These numbers aren't settled, and are only for information. The charges that came out stable are +1, 0 and −1. With the Fermi level at the valence-band top, the formation energy came out at 1.17 eV at a charge of 0. A localised carrier's energy is from an orbital of the distorted cell without it, and moves with its band edge from r²SCAN to HSE06. Counted from the valence-band top, the runs put the level (+1/0) at 4.34 eV and the level (0/−1) at 6.03 eV. In mid-gap the formation energy came out at 0.52 eV.", "F₂ is taken as no richer than at 1000 K and 1 bar, and all else is at 0 K. With the Fermi level less than 3.17 eV above the valence-band top, or less than 0.19 eV below the conduction-band bottom, its energy is below zero, so it would form until it had pushed the Fermi level back.", "The remaining notes are on the crystal's structure and ground state.", "The crystal's relaxation began in space group P1 with 15 atoms in the primitive cell, and ended within 0.03 Å of the higher symmetry of space group P-1."]}, "run_times": {"this_property": ["Our DFT code, r²SCAN single point (15 atoms, 48 k-points): 14 s on 4 vCPUs (AMD EPYC).", "Our DFT code, r²SCAN single point (15 atoms, 192 k-points): 14 s on 16 vCPUs (AMD EPYC).", "Our DFT code, r²SCAN single point with band energies, 2 runs (15 atoms): 9 s (96 k-points, bands at 4 k-points) and 17 s (48 k-points, bands at 184 k-points) on 16 vCPUs (AMD EPYC).", "Our DFT code, r²SCAN single point with band energies (15 atoms, 48 k-points, bands at 37 k-points): 22 s on 4 vCPUs (AMD EPYC).", "Our DFT code, HSE06 single point with band energies (15 atoms, 24 k-points, bands at 3 k-points): 69 s on 16 vCPUs (AMD EPYC).", "Our DFT code, r²SCAN DFPT Γ-point phonons, permittivity and Born charges with their ground state (15 atoms, 48 k-points, further k-points of its own for the field's response): 32 s on 16 vCPUs (AMD EPYC).", "pydefect, finite-size charge corrections, 21 runs: 2 to 4 s each on 4 vCPUs (AMD EPYC), summing to 56 s.", "Its runs, timed or not, include those on the perfect crystal, and any on an element, but not those behind its hull of competing phases."]}}